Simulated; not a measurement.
{"formula": "CaPt4Bi12", "space_group": "Im-3", "property": "orbital make-up of the electronic states", "method": {"name": "r²SCAN+rVV10, with Löwdin's projections of the states", "program": "our DFT code", "known_error": "In our tests on 61 crystals, our DFT code and VASP agreed within 0.05 eV on a centre and 1 point on a share nine times in ten, but another choice of orbitals often changes a share by 10 to 60% of itself, and typically moves a centre by 0.1 eV, or by 0.3 for an early metal's d and 0.7 for a metal's p."}, "notes": ["Our DFT code projects the states on free atoms' orbitals, made orthogonal by Löwdin's method, and our own script averages over energy, so counts and shares are approximate.", "A shell's centre is the mean energy of the middle 80% of its filled states, over all its element's atoms, and its marks are the means around their 10% and 90% points. Its count includes its share of the bonds, so a formally empty shell has one too.", "Energies are from the Fermi level, and states are counted down to −12 eV, or −17 for Bi 6s and Bi 6p. A shell may have gaps between its marks, so its centre is a mean and needn't be a level. Weight in a distant band can pull a mark far out, and the centre too.", "Densities of states are of both spins, and are converged to about 5%, except beside narrow peaks and in dips. Those at the Fermi level are averaged over about 0.1 eV, so beside a steep edge they take in its tail.", "The rest of the states lies in shells that aren't named, such as most elements' outer s, or in no orbital, as between the atoms. Most metals' empty p shells aren't projected on, so their neighbours' counts and shares take in part of that weight.", "The empty d shell of Ca is projected on for the shares, and not for the counts.", "The d shell of Ca is wide enough to take in part of the neighbours' states, so its weight at the Fermi level can be too high.", "These states are calculated without spin–orbit coupling, which would split Bi 6p and Pt 5d."], "structure": {"cell": {"a": 9.913}, "sites": [["Ca", "2a", 0, 0, 0], ["Pt", "8c", 0.25, 0.25, 0.25], ["Bi", "24g", 0, 0.1576, 0.3361]], "relaxed_in": "r²SCAN+rVV10", "starting_structure": "a calculated one from the Alexandria database"}, "values": {"filled_shells": {"Pt 5d": {"electrons_per_atom": 9.0, "centre_eV": -3.75, "lower_mark_eV": -5.0, "upper_mark_eV": -2.1}, "Bi 6s": {"electrons_per_atom": 1.9, "centre_eV": -11.15, "lower_mark_eV": -12.7, "upper_mark_eV": -5.9}, "Bi 6p": {"electrons_per_atom": 3.2, "centre_eV": -3.16, "lower_mark_eV": -6.5, "upper_mark_eV": -0.9}}, "states_at_the_fermi_level_per_eV_per_atom": 0.51, "mean_states_per_eV_per_atom_in_ranges_from_the_fermi_level": {"−1.5 to 0 eV": 0.43, "−0.3 to 0 eV": 0.44, "0 to 0.3 eV": 0.54, "0 to 1.5 eV": 0.47}, "shares_at_the_fermi_level_percent": {"Bi 6p": 63, "Pt 5d": 17, "Bi 6s": 10, "Ca 3d": 4, "the rest": 6}, "states_at_the_fermi_level_per_eV_per_atom_of_its_element": {"Ca 3d": 0.33, "Pt 5d": 0.36, "Bi 6s": 0.074, "Bi 6p": 0.46}}, "ground_state": {"method": "r²SCAN+rVV10", "program": "our DFT code", "energy_above_hull_meV_per_atom": 61, "magnetic_order": "none"}, "notes_on_the_results": {"notes": ["Within 1.5 eV of the Fermi level the density of states, per eV and atom and averaged over about 0.1 eV, is highest (0.68) at −1.45 eV. Within 1.5 eV of the Fermi level it is lowest (0.15) at −0.90 eV."]}, "run_times": {"this_property": ["Our DFT code, r²SCAN+rVV10 single point with density of states, 2 runs (17 atoms, 5×5×5 k-mesh, 10×10×10 k-mesh for the density of states): 23 to 59 s each on 16 vCPUs.", "Of these, the runs added for the analysis of the shells (methods run: r²SCAN+rVV10) used 16 vCPU-minutes.", "Of these, the runs added for the analysis of the Fermi level (methods run: r²SCAN+rVV10) used 6.1 vCPU-minutes.", "A calculation may also rest on runs that weren't added for it."]}}